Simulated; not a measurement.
{"material": "amorphous Ta₀.₉Nb₀.₁O₂.₁₄N₀.₂₄ on monolayer WSe₂", "family": "amorphous insulators on monolayer channels", "design": {"channel": "WSe2", "host": "Ta", "guest": "Nb", "share": 0.1, "nitrogen": 0.1}, "what": "one periodic stack of amorphous Ta₀.₉Nb₀.₁O₂.₁₄N₀.₂₄ and monolayer WSe₂, with two interfaces", "formula": "Nb4Ta31W12H8N9O78Se24", "method": "A stack is periodic, with one perfect trigonal prismatic sheet of 12 formula units between the two faces of a film of the insulator. The film was melted and quenched alone by the learned potential PET-MAD, with every mass set to 25 u, and four hydrogens on each face, which extra anions balance (two H₂O in an oxide). Restraints kept it within 21 Å, the anions apart, and each hydrogen on an anion near its face. That potential, with D3's dispersion, laid the sheet on the film and set the stack's height. Then r²SCAN+rVV10 relaxed its atoms for up to about eight steps at Γ, and r²SCAN at one other k-point lined up the sheet and the film's middle by the potentials at their atoms. The insulator's edges are medians over 6 cells of the glass alone, which PET-MAD quenched and r²SCAN relaxed. They are from PBE0 with 1/ε∞ of exact exchange, in one snapshot of PET-MAD's zero-point and 300 K vibrations. The sheet is cut from the 2H crystal, as r²SCAN+rVV10 relaxes that. Its edges are the free sheet's in HSE06, each moved as spin–orbit coupling moves r²SCAN's. The code is our DFT code, but for the crystal, the spin–orbit shifts and the glass's ε∞, which are VASP's.", "check_against_measurements": {"summary": "This method failed its check, against 20 barriers for holes by photoemission on MoS₂ and WS₂ of one or more layers. A change of insulator was 1.31 eV off (root mean square), where 0.5 was allowed and predicting no change gives 1.28. The values were 1.0 eV off, and the worst, one each of TiO₂ and ZnO, 2.5 eV. Three changes of channel on silica were 0.95 eV off, against 0.57. Six conduction edges by internal photoemission were from 0.4 eV too low to 1.4 eV too high. These figures are from before hydrogen was tethered to the anions in the melt. The channel's gap, which the barrier for electrons subtracts, is unchecked, as are the density, the permittivity and the bonds.", "properties": {}}, "caveats": ["The barriers rest on the dipoles of the film's faces, which the potential and the assumed amount of hydrogen set, and the standard errors leave that out. The potential feels no long-range field, and nothing keeps a film unpolarised. So a stack's barriers are for the film's middle, between faces whose own can differ by 2 eV. An insulator that is grown on a sheet may meet it quite differently, and its screening of the sheet's gap isn't included.", "A stack has a gap if r²SCAN gives it over 0.3 eV at its one k-point. The others are averaged in, and the mean is unsound if they are the majority.", "By our own rule, a cell is partly crystallised if its cations' strongest Bragg peak is over half a perfect crystal's. Glassy ones have 0.15 to 0.4 of it, and some lie between.", "The hybrid's gaps of these glasses can miss those of real films by about 2 eV either way. Silica's is 9.9 eV against a measured 8.9 (Afanas'ev and Stesmans, 2000).", "The quick quench leaves defects in some films, such as molecules of water, or silicon with under four anions."], "this_stack": {"electron_barrier_ev": 0.375, "hole_barrier_ev": 2.445, "r2scan_gap_at_one_k_point_ev": 0.082}, "mean_of_all_stacks": {"electron_barrier_ev": 0.077, "hole_barrier_ev": 2.743, "percent_with_a_gap": 87.5}, "partly_crystallised": false, "strongest_bragg_peak_of_the_cations": 0.313, "closest_pair_across_without_hydrogen": {"atoms": "Se–O", "angstrom": 3.27}, "hydrogens_on_no_anion": 0, "oxygens_with_two_or_more_hydrogens": 0, "quench_ps": 13.8, "structure_from_learned_potential": {"lattice_angstrom": [[11.424, 0.0, 0.0], [-5.712, 9.894, 0.0], [0.0, 0.0, 27.725]], "sites_fractional": [["W", 0.1562, 0.6547, 0.0582], ["Se", 0.8219, 0.3195, 0.9986], ["Se", 0.8226, 0.3193, 0.1186], ["W", 0.323, 0.9863, 0.0589], ["Se", 0.9884, 0.6526, 0.9986], ["Se", 0.9894, 0.6534, 0.1183], ["W", 0.156, 0.153, 0.0589], ["Se", 0.8226, 0.8188, 0.9989], ["Se", 0.8228, 0.8201, 0.1185], ["W", 0.3234, 0.4866, 0.0586], ["Se", 0.9897, 0.153, 0.9986], ["Se", 0.9879, 0.1521, 0.118], ["W", 0.4892, 0.8202, 0.0585], ["Se", 0.1561, 0.4864, 0.9987], ["Se", 0.1556, 0.4875, 0.1174], ["W", 0.4884, 0.3185, 0.0593], ["Se", 0.1567, 0.987, 0.9992], ["Se", 0.1556, 0.9862, 0.1186], ["W", 0.6556, 0.6525, 0.059], ["Se", 0.3229, 0.3193, 0.999], ["Se", 0.3218, 0.3199, 0.1189], ["W", 0.8218, 0.9862, 0.0582], ["Se", 0.4899, 0.653, 0.9987], ["Se", 0.4892, 0.6534, 0.1186], ["W", 0.6555, 0.1527, 0.0587], ["Se", 0.3231, 0.8206, 0.9983], ["Se", 0.3226, 0.8196, 0.1187], ["W", 0.8224, 0.4859, 0.0589], ["Se", 0.4892, 0.1532, 0.9988], ["Se", 0.4892, 0.1525, 0.1191], ["W", 0.9897, 0.8196, 0.0586], ["Se", 0.6544, 0.4841, 0.9997], ["Se", 0.656, 0.4863, 0.119], ["W", 0.9881, 0.3189, 0.0583], ["Se", 0.6556, 0.9867, 0.9982], ["Se", 0.6561, 0.9862, 0.1185], ["O", 0.0019, 0.3234, 0.8171], ["O", 0.7053, 0.2841, 0.4984], ["Ta", 0.0321, 0.4912, 0.5715], ["O", 0.9679, 0.8664, 0.5571], ["Ta", 0.034, 0.0834, 0.7058], ["Ta", 0.636, 0.0519, 0.7314], ["O", 0.3063, 0.5015, 0.4047], ["O", 0.5219, 0.4664, 0.691], ["Ta", 0.0148, 0.0343, 0.525], ["O", 0.4122, 0.4217, 0.4877], ["Ta", 0.8648, 0.6918, 0.5838], ["N", 0.3702, 0.7065, 0.3391], ["Ta", 0.2127, 0.5971, 0.396], ["O", 0.6028, 0.2578, 0.3548], ["O", 0.3017, 0.2174, 0.3227], ["Ta", 0.5101, 0.0971, 0.5044], ["O", 0.5888, 0.8327, 0.4354], ["N", 0.7655, 0.0296, 0.7738], ["O", 0.6646, 0.8006, 0.3394], ["O", 0.9482, 0.72, 0.8108], ["O", 0.6791, 0.2214, 0.7631], ["O", 0.0227, 0.5318, 0.6389], ["O", 0.0607, 0.0936, 0.8226], ["Ta", 0.2861, 0.2276, 0.4716], ["O", 0.6359, 0.0376, 0.4946], ["O", 0.8038, 0.6227, 0.3352], ["O", 0.109, 0.7324, 0.2651], ["O", 0.0561, 0.1298, 0.2818], ["O", 0.2983, 0.9542, 0.6519], ["O", 0.8653, 0.8579, 0.8533], ["Ta", 0.7087, 0.3368, 0.5722], ["O", 0.4327, 0.1956, 0.4739], ["O", 0.801, 0.2226, 0.4134], ["O", 0.8095, 0.5309, 0.7186], ["O", 0.5766, 0.8577, 0.7208], ["Ta", 0.3093, 0.7907, 0.5108], ["O", 0.8825, 0.2177, 0.3098], ["Nb", 0.9887, 0.6042, 0.6928], ["O", 0.6204, 0.0241, 0.3473], ["Ta", 0.9197, 0.1348, 0.8169], ["Ta", 0.1641, 0.0493, 0.3019], ["O", 0.7413, 0.6193, 0.8998], ["Nb", 0.3277, 0.3798, 0.3592], ["Ta", 0.8206, 0.1137, 0.612], ["Ta", 0.7027, 0.5628, 0.6703], ["O", 0.1292, 0.3182, 0.2127], ["Ta", 0.9701, 0.5558, 0.2849], ["O", 0.3857, 0.4278, 0.5851], ["O", 0.133, 0.7668, 0.7156], ["O", 0.2511, 0.5475, 0.8092], ["O", 0.164, 0.2474, 0.5169], ["O", 0.8993, 0.0375, 0.6594], ["Ta", 0.8166, 0.7897, 0.3169], ["O", 0.7665, 0.4686, 0.4256], ["O", 0.2419, 0.2453, 0.4095], ["Ta", 0.6871, 0.4473, 0.365], ["N", 0.8564, 0.9784, 0.4906], ["O", 0.2459, 0.9481, 0.3289], ["O", 0.2287, 0.6645, 0.4591], ["Ta", 0.865, 0.3815, 0.4534], ["O", 0.9794, 0.4211, 0.506], ["O", 0.6613, 0.7103, 0.7946], ["O", 0.4331, 0.2673, 0.7571], ["O", 0.3387, 0.9585, 0.5485], ["O", 0.7212, 0.7311, 0.6951], ["N", 0.9171, 0.6949, 0.6464], ["O", 0.7089, 0.9707, 0.5747], ["Ta", 0.7487, 0.2119, 0.3494], ["O", 0.6821, 0.4766, 0.8156], ["O", 0.0159, 0.4413, 0.2571], ["O", 0.6337, 0.7021, 0.5156], ["O", 0.1457, 0.0405, 0.4799], ["O", 0.16, 0.6709, 0.5541], ["O", 0.6824, 0.632, 0.6018], ["O", 0.11, 0.6251, 0.341], ["O", 0.8834, 0.5464, 0.5588], ["O", 0.1354, 0.9299, 0.8863], ["O", 0.0208, 0.4672, 0.4135], ["O", 0.9937, 0.9201, 0.3342], ["Ta", 0.1359, 0.4152, 0.7646], ["O", 0.4444, 0.0041, 0.7366], ["O", 0.3966, 0.883, 0.2616], ["N", 0.8467, 0.2894, 0.5894], ["Ta", 0.7208, 0.8392, 0.7453], ["O", 0.4094, 0.2307, 0.6481], ["Ta", 0.7736, 0.6644, 0.8339], ["N", 0.2053, 0.0874, 0.7109], ["Ta", 0.2624, 0.9542, 0.7237], ["N", 0.2168, 0.4049, 0.3157], ["O", 0.3921, 0.9396, 0.4657], ["O", 0.8312, 0.4162, 0.3313], ["Nb", 0.3542, 0.2996, 0.7019], ["O", 0.1471, 0.422, 0.5844], ["N", 0.3465, 0.7993, 0.3786], ["O", 0.8081, 0.7811, 0.2541], ["Ta", 0.529, 0.5224, 0.5378], ["O", 0.194, 0.9425, 0.7882], ["O", 0.026, 0.2144, 0.7443], ["Ta", 0.263, 0.7999, 0.3104], ["O", 0.1741, 0.2505, 0.6564], ["Ta", 0.5808, 0.2917, 0.7959], ["O", 0.6925, 0.416, 0.6307], ["O", 0.5099, 0.1938, 0.847], ["O", 0.5282, 0.4617, 0.3603], ["O", 0.928, 0.9287, 0.746], ["O", 0.4539, 0.7801, 0.529], ["O", 0.6312, 0.4438, 0.5366], ["Ta", 0.3549, 0.0832, 0.6037], ["O", 0.8403, 0.5516, 0.242], ["Ta", 0.0654, 0.2981, 0.2769], ["N", 0.5403, 0.1688, 0.5739], ["O", 0.2761, 0.4019, 0.7327], ["O", 0.192, 0.0156, 0.238], ["O", 0.7115, 0.1072, 0.6706], ["Nb", 0.6686, 0.8904, 0.5032], ["O", 0.0574, 0.4946, 0.7304], ["Ta", 0.0468, 0.9174, 0.8283], ["Ta", 0.5438, 0.8466, 0.3729], ["O", 0.9905, 0.141, 0.5788], ["O", 0.2247, 0.1229, 0.5775], ["Ta", 0.2006, 0.2907, 0.5895], ["O", 0.8443, 0.0999, 0.8789], ["H", 0.1386, 0.3902, 0.1917], ["H", 0.1958, 0.9372, 0.2273], ["H", 0.4482, 0.8472, 0.2467], ["H", 0.8181, 0.6224, 0.2361], ["H", 0.2302, 0.5658, 0.8409], ["H", 0.2326, 0.9717, 0.8887], ["H", 0.8073, 0.0166, 0.8968], ["H", 0.7723, 0.6877, 0.9249]]}, "structure_after_r2scan": {"lattice_angstrom": [[11.424, 0.0, 0.0], [-5.712, 9.894, 0.0], [0.0, 0.0, 27.725]], "sites_fractional": [["W", 0.123, 0.6469, 0.0623], ["Se", 0.7894, 0.3122, 0.0022], ["Se", 0.7898, 0.3124, 0.123], ["W", 0.29, 0.9793, 0.0627], ["Se", 0.956, 0.6454, 0.002], ["Se", 0.9566, 0.6463, 0.1228], ["W", 0.123, 0.1459, 0.0628], ["Se", 0.7897, 0.8122, 0.0024], ["Se", 0.7899, 0.8123, 0.1227], ["W", 0.2905, 0.4788, 0.0626], ["Se", 0.9568, 0.1458, 0.0022], ["Se", 0.956, 0.1455, 0.123], ["W", 0.4563, 0.812, 0.0626], ["Se", 0.123, 0.4789, 0.0025], ["Se", 0.1227, 0.4798, 0.1219], ["W", 0.4563, 0.3118, 0.0628], ["Se", 0.1234, 0.9797, 0.0026], ["Se", 0.1222, 0.9783, 0.1228], ["W", 0.6229, 0.6452, 0.0627], ["Se", 0.2898, 0.3118, 0.0024], ["Se", 0.2903, 0.3121, 0.123], ["W", 0.7901, 0.9793, 0.0625], ["Se", 0.4566, 0.6454, 0.0023], ["Se", 0.4565, 0.6454, 0.123], ["W", 0.623, 0.146, 0.0627], ["Se", 0.2901, 0.8131, 0.0022], ["Se", 0.2897, 0.8124, 0.1229], ["W", 0.79, 0.479, 0.0627], ["Se", 0.4563, 0.1457, 0.0024], ["Se", 0.4565, 0.1455, 0.1232], ["W", 0.9564, 0.812, 0.0624], ["Se", 0.6225, 0.4778, 0.0027], ["Se", 0.6233, 0.479, 0.1231], ["W", 0.9554, 0.3113, 0.0625], ["Se", 0.623, 0.9792, 0.0024], ["Se", 0.6232, 0.979, 0.1228], ["O", 0.0083, 0.3346, 0.8161], ["O", 0.7197, 0.285, 0.4959], ["Ta", 0.0492, 0.4656, 0.5716], ["O", 0.9603, 0.8313, 0.5456], ["Ta", 0.0515, 0.0942, 0.707], ["Ta", 0.6445, 0.0549, 0.7278], ["O", 0.3623, 0.5465, 0.4054], ["O", 0.5297, 0.4613, 0.6856], ["Ta", 0.0259, 0.0172, 0.5258], ["O", 0.437, 0.415, 0.4869], ["Ta", 0.8566, 0.6572, 0.5734], ["N", 0.3701, 0.7183, 0.3346], ["Ta", 0.2239, 0.5924, 0.3898], ["O", 0.6172, 0.2628, 0.3656], ["O", 0.3118, 0.2408, 0.3238], ["Ta", 0.5085, 0.0864, 0.5025], ["O", 0.606, 0.8436, 0.4329], ["N", 0.7785, 0.039, 0.7691], ["O", 0.6713, 0.7956, 0.3381], ["O", 0.947, 0.7243, 0.8091], ["O", 0.6936, 0.2292, 0.7571], ["O", 0.0318, 0.5128, 0.6365], ["O", 0.0631, 0.1015, 0.8262], ["Ta", 0.2976, 0.2256, 0.4713], ["O", 0.6401, 0.0358, 0.4949], ["O", 0.8285, 0.6292, 0.3351], ["O", 0.1008, 0.7484, 0.2687], ["O", 0.0715, 0.1553, 0.282], ["O", 0.3458, 0.98, 0.6555], ["O", 0.8693, 0.8581, 0.8556], ["Ta", 0.726, 0.3325, 0.5679], ["O", 0.4407, 0.1875, 0.4682], ["O", 0.817, 0.2199, 0.4146], ["O", 0.8221, 0.5312, 0.7119], ["O", 0.5985, 0.8656, 0.7143], ["Ta", 0.3124, 0.7739, 0.5086], ["O", 0.8922, 0.2268, 0.312], ["Nb", 0.9985, 0.6043, 0.6857], ["O", 0.6294, 0.0233, 0.3474], ["Ta", 0.9275, 0.1471, 0.8148], ["Ta", 0.1764, 0.0717, 0.302], ["O", 0.7192, 0.6164, 0.8961], ["Nb", 0.3465, 0.401, 0.3649], ["Ta", 0.8302, 0.0996, 0.6121], ["Ta", 0.7036, 0.5587, 0.6662], ["O", 0.1761, 0.3707, 0.2247], ["Ta", 0.9655, 0.5666, 0.2872], ["O", 0.4009, 0.4351, 0.5807], ["O", 0.1424, 0.7739, 0.7077], ["O", 0.2625, 0.551, 0.8113], ["O", 0.1862, 0.2385, 0.5208], ["O", 0.8909, 0.0245, 0.667], ["Ta", 0.8274, 0.7916, 0.3156], ["O", 0.7977, 0.4838, 0.4282], ["O", 0.2499, 0.2684, 0.4126], ["Ta", 0.7058, 0.4547, 0.3703], ["N", 0.8672, 0.9787, 0.4917], ["O", 0.25, 0.9659, 0.3324], ["O", 0.2349, 0.6582, 0.4549], ["Ta", 0.8867, 0.3803, 0.4545], ["O", 0.0007, 0.3945, 0.5035], ["O", 0.6783, 0.7283, 0.7885], ["O", 0.4457, 0.2701, 0.7536], ["O", 0.3515, 0.9477, 0.5493], ["O", 0.7501, 0.7336, 0.692], ["N", 0.9302, 0.6781, 0.6342], ["O", 0.7126, 0.9592, 0.5744], ["Ta", 0.7557, 0.2122, 0.3525], ["O", 0.6913, 0.4829, 0.8108], ["O", 0.0206, 0.4555, 0.2615], ["O", 0.6451, 0.7052, 0.5129], ["O", 0.1519, 0.0379, 0.4758], ["O", 0.176, 0.6473, 0.5532], ["O", 0.6854, 0.6293, 0.6007], ["O", 0.1117, 0.6375, 0.3417], ["O", 0.9041, 0.5229, 0.552], ["O", 0.1381, 0.9331, 0.8839], ["O", 0.0346, 0.4622, 0.4103], ["O", 0.9998, 0.9362, 0.3303], ["Ta", 0.149, 0.4259, 0.764], ["O", 0.454, 0.9972, 0.7419], ["O", 0.3826, 0.8939, 0.2599], ["N", 0.8545, 0.2731, 0.5866], ["Ta", 0.7463, 0.8533, 0.7376], ["O", 0.376, 0.2383, 0.6334], ["Ta", 0.7717, 0.668, 0.8308], ["N", 0.2182, 0.0836, 0.7092], ["Ta", 0.2728, 0.9511, 0.7263], ["N", 0.206, 0.4227, 0.3336], ["O", 0.3884, 0.9307, 0.4653], ["O", 0.8295, 0.4126, 0.3303], ["Nb", 0.3438, 0.2881, 0.7013], ["O", 0.1567, 0.3926, 0.5855], ["N", 0.3541, 0.7991, 0.3757], ["O", 0.8144, 0.7764, 0.2532], ["Ta", 0.5462, 0.5274, 0.5372], ["O", 0.1969, 0.9401, 0.7879], ["O", 0.0427, 0.2227, 0.7473], ["Ta", 0.2581, 0.8134, 0.3115], ["O", 0.157, 0.2384, 0.6571], ["Ta", 0.5952, 0.2975, 0.7914], ["O", 0.7088, 0.4161, 0.6243], ["O", 0.5288, 0.2003, 0.8428], ["O", 0.5484, 0.4705, 0.365], ["O", 0.9498, 0.9387, 0.7519], ["O", 0.4605, 0.7685, 0.5242], ["O", 0.6781, 0.4776, 0.5347], ["Ta", 0.361, 0.0756, 0.6012], ["O", 0.843, 0.5546, 0.2397], ["Ta", 0.079, 0.3231, 0.284], ["N", 0.5395, 0.1792, 0.5686], ["O", 0.2866, 0.4107, 0.732], ["O", 0.2194, 0.0474, 0.2393], ["O", 0.7143, 0.1078, 0.6657], ["Nb", 0.6809, 0.8917, 0.5031], ["O", 0.0766, 0.5092, 0.7286], ["Ta", 0.0446, 0.922, 0.8265], ["Ta", 0.5524, 0.8451, 0.3712], ["O", 0.9962, 0.1155, 0.5804], ["O", 0.202, 0.0758, 0.577], ["Ta", 0.2276, 0.2691, 0.5931], ["O", 0.8362, 0.1009, 0.8743], ["H", 0.1667, 0.4281, 0.2012], ["H", 0.2117, 0.9654, 0.2261], ["H", 0.4292, 0.8601, 0.2406], ["H", 0.8199, 0.6246, 0.2326], ["H", 0.2322, 0.5651, 0.842], ["H", 0.2342, 0.9668, 0.8835], ["H", 0.7938, 0.0137, 0.8898], ["H", 0.7518, 0.6879, 0.9199]]}, "definitions": "The barrier for holes is the channel's valence edge less the insulator's, and that for electrons is the insulator's conduction edge less the channel's. By our own rule, the glass's valence edge passes over one filled level for every 20 anions, which in oxides usually puts it 0.2 to 0.7 eV under the highest, and with nitrogen can put it further. Its conduction edge passes over up to as many empty levels that are spread over fewer than ten atoms.", "run_times": ["r²SCAN and HSE06 on the channel in our DFT code, 2 runs (3 to 12 atoms): 24 to 45 s each on 16 vCPUs (AMD EPYC, Intel Xeon).", "melt, quench and vibrations of the glass with PET-MAD, 6 runs (98 atoms): 1,876 to 2,404 s each on 4 vCPUs (AMD EPYC).", "r²SCAN relaxation of the glass in our DFT code, 6 runs (98 atoms): 237 to 510 s each on 16 vCPUs (AMD EPYC, Intel Xeon).", "levels of the glass in our DFT code, once with HSE06 and twice with dielectric-dependent PBE0, 6 runs (98 atoms): 251 to 741 s each on 16 vCPUs (AMD EPYC, Intel Xeon).", "melt and quench of the film with PET-MAD, 16 runs (130 atoms): 997 to 2,521 s each on 4 vCPUs (AMD EPYC, Intel Xeon).", "relaxation of the sheet on the film with PET-MAD and D3, 16 runs (166 atoms): 310 to 931 s each on 4 vCPUs (AMD EPYC, Intel Xeon).", "r²SCAN+rVV10 relaxation of the stack in our DFT code, 16 runs (166 atoms): 125 to 437 s each on 16 vCPUs (AMD EPYC, Intel Xeon)."]}